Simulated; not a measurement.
{"formula": "MnRuIrGe", "space_group": "F-43m", "property": "relaxed structure and formation energy", "method": {"name": "r²SCAN", "program": "our DFT code", "known_error": "On magnetic metals in our tests, it missed measured formation enthalpies by 0.08 eV per atom and volumes by 2% on average. Its competing phases and elements may have used any of our builds. Put on one zero, their energies agreed within 0.13 meV per atom in nine of ten, but about one magnetic run in fifty ended in another state."}, "notes": ["A learned potential took the relaxation's first steps, and DFT finished it. No distortion of lower symmetry was looked for, except any that an order of spins or orbitals brings, so the crystal may be unstable against one.", "The values with spin–orbit coupling rest on a further run, with no atom moved and the spins started along c. All the others leave it out. In our tests on six compounds, our DFT code and VASP differed by 0.01 eV per atom on average in the coupling's effect on the formation energy.", "The hull is built from a list of measured and predicted phases of these elements, in the same method. Most of those were relaxed by a learned potential and then loosely by DFT, which in a few left the potential's cell as it was.", "In our tests the cohesive energies of 22 transition metals missed by 0.4 eV per atom on average, and a compound carries its elements' errors in proportion.", "The states at the Fermi level are averaged over about 0.1 eV.", "Our list of phases has no other structure of this formula, so none was compared.", "r²SCAN can give a metal moments that are too large, or that the real one lacks, and can choose the wrong order."], "caution": "Some of these results are doubtful; see the notes after them.", "values": {"formation_energy_eV_per_atom": -0.359, "energy_above_hull_meV_per_atom": 19, "cohesive_energy_eV_per_atom": 5.49, "band_gap_eV": 0.0, "states_at_fermi_level_per_eV_per_atom": 0.34, "unenhanced_sommerfeld_coefficient_mJ_per_K2_per_mol_of_atoms": 0.8, "density_g_per_cm3": 12.79, "volume_Å3_per_atom": 13.66, "magnetic_order": "antiferromagnetic", "kind_of_order_is_decided_in_this_method": true, "net_moment_μB_per_formula_unit": 0.0, "formation_energy_with_spin_orbit_eV_per_atom": -0.347, "band_gap_with_spin_orbit_eV": 0.0, "states_at_fermi_level_with_spin_orbit_per_eV_per_atom": 0.35, "dimensions_of_bonding": 3, "is_polar": false, "nearest_neighbours_Å": {"Mn–Ir": 2.61, "Mn–Ru": 2.61, "Ru–Ge": 2.61}, "neighbours": {"Mn": "4 Ru at 2.61 Å, 4 Ir at 2.61 Å and 6 Ge at 3.01 Å", "Ru": "4 Mn at 2.61 Å, 4 Ge at 2.61 Å and 6 Ir at 3.01 Å", "Ir": "4 Mn at 2.61 Å, 4 Ge at 2.61 Å and 6 Ru at 3.01 Å", "Ge": "4 Ru at 2.61 Å, 4 Ir at 2.61 Å and 6 Mn at 3.01 Å"}, "lowest_mixture_of_other_formulas": [{"formula": "Ru2MnGe", "space_group": "Fm-3m", "share_of_atoms": 0.5, "formation_energy_eV_per_atom": -0.352, "structure_is_from": "the Materials Project"}, {"formula": "IrGe", "space_group": "Pnma", "share_of_atoms": 0.25, "formation_energy_eV_per_atom": -0.335, "structure_is_from": "the Materials Project"}, {"formula": "MnIr", "space_group": "P4/mmm", "share_of_atoms": 0.25, "formation_energy_eV_per_atom": -0.471, "structure_is_by_analogy": true}], "energy_above_that_mixture_meV_per_atom": 19}, "structure": {"cell": {"a": 6.023}, "sites": [["Mn", "4a", 0, 0, 0], ["Ru", "4c", 0.25, 0.25, 0.25], ["Ir", "4d", 0.75, 0.75, 0.75], ["Ge", "4b", 0.5, 0.5, 0.5]], "relaxed_in": "r²SCAN", "before_relaxation": {"source": "a calculated one from the Alexandria database", "space_group": "F-43m", "cell": {"a": 6.062}, "sites": [["Mn", "4a", 0, 0, 0], ["Ru", "4c", 0.25, 0.25, 0.25], ["Ir", "4d", 0.75, 0.75, 0.75], ["Ge", "4b", 0.5, 0.5, 0.5]]}}, "notes_on_the_results": {"notes": ["The formation energy is relative to antiferromagnetic δ-Mn (lower in r²SCAN than its usual form), hcp Ru, fcc Ir and diamond Ge.", "In its magnetic order, a distortion strains the crystal by up to 0.2% and shifts atoms by up to 0.03 Å, which is averaged out in the structure that is given."]}, "run_times": {"relaxation_and_ground_state": ["The learned potential PET-OMat, first guess at the structure, which DFT may not use (4 atoms): 9 s on 4 vCPUs (AMD EPYC).", "Our DFT code, r²SCAN single point, 8 runs (spin-polarised): from 6 s (4 atoms, 8×8×8 k-mesh, light settings) to 31 s (16 atoms, 128 k-points, light settings) on 4 vCPUs (AMD EPYC), summing to 2.2 min.", "Our DFT code, r²SCAN single point, 2 runs (spin-polarised): 23 s (8 atoms, 2,048 k-points) and 41 s (16 atoms, 1,024 k-points) on 16 vCPUs (AMD EPYC).", "Our DFT code, r²SCAN relaxation (4 atoms, 9×9×9 k-mesh, spin-polarised, 5 steps): 13 s on 4 vCPUs (AMD EPYC).", "Our DFT code, r²SCAN relaxation, 3 runs (spin-polarised): from 11 s (4 atoms, 16×16×16 k-mesh, 4 steps) to 17 s (16 atoms, 196 k-points, 5 steps) on 16 vCPUs (AMD EPYC), summing to 43 s.", "Our DFT code, r²SCAN single point with band energies (16 atoms, 1,024 k-points, bands at 111 k-points, spin-polarised): 69 s on 16 vCPUs (AMD EPYC).", "Our DFT code, r²SCAN single point with density of states (16 atoms, 100 k-points, 800-point k-mesh for the density of states, spin-polarised): 22 s on 16 vCPUs (AMD EPYC).", "Our DFT code, r²SCAN+SOC single point with density of states (16 atoms, 100 k-points, 800-point k-mesh for the density of states): 3.4 min on 16 vCPUs (AMD EPYC).", "Together these used 2.0 vCPU-hours."]}}